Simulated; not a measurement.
{"formula": "Sr3(BO3)As", "space_group": "P6_3/mmc", "property": "surface energy and band edges", "of": {"face": "(1 0 -1 1)", "termination": "half a plane of As, with Sr at 0.27 Å beneath it as cut"}, "method": {"name": "r²SCAN on a slab, with HSE06 for the band edges that are marked so", "program": "dft", "known_error": "In our tests on ten faces, ionisation energies were on average 0.4 eV off in HSE06 and 0.8 in r²SCAN, and up to 1.1 and 1.7 too low (MgO), and seven faces' affinities 0.3 and 0.4 eV off on average, and up to 0.9 and 1.2; the surface energy is untested."}, "notes": ["The band edges are the crystal's own, and leave out the face's states in the gap.", "The cut leaves half of one plane on each side, and a face that ends in a whole plane can have very different values.", "The cut breaks 13.7 Sr–O (2.53 to 2.65 Å) and 8.2 Sr–As (3.25 to 3.33 Å) bonds per nm², for the two new faces together.", "The slab is bare and stoichiometric. A learned potential (PET-OMat) chose its cut and starting positions, from which r²SCAN relaxed it, with its middle held. A reconstruction may have been missed.", "The remaining notes are on the crystal's structure and ground state.", "The gap in r²SCAN is typically 20 to 30% too narrow, by our tests."], "caution": "Some of these results are doubtful; see the notes after them.", "values": {"surface_energy_J_per_m2": 1.07, "ionisation_energy_eV": 3.22, "electron_affinity_eV": 0.74, "ionisation_energy_hse06_eV": 3.49, "electron_affinity_hse06_eV": 0.71, "gap_at_face_eV": 0.62, "filled_surface_states_above_valence_top_eV": 0.62, "empty_surface_states_below_conduction_bottom_eV": 1.24, "tensile_surface_stress_averaged_over_directions_N_per_m": 0.2, "outer_atoms_move_out_from_slab_middle_A": {"As": -0.2}}, "structure": {"cell": {"a": 5.282, "c": 12.999}, "sites": [["Sr", "2b", 0, 0, 0.25], ["Sr", "4f", "1/3", "2/3", 0.6037], ["B", "2c", "1/3", "2/3", 0.25], ["As", "2a", 0, 0, 0], ["O", "6h", 0.4841, 0.9682, 0.25]], "relaxed_in": "r²SCAN", "starting_structure": "a calculated one, made by putting other elements into a structure from the Materials Project or the Crystallography Open Database and relaxing it with the learned potential PET-OMat", "slab": {"atoms": 160, "thickness_A": 21.6, "surface_cell": {"a": 10.56, "b": 14.03, "gamma": 79.1}}}, "ground_state": {"method": "r²SCAN", "program": "dft", "energy_above_hull_meV_per_atom": 0, "magnetic_order": "none"}, "notes_on_the_results": {"notes": ["Another cut of this face, which the learned potential puts about as low or lower, wasn't calculated to the end or failed a check."]}, "run_times": {"this_property": ["The learned potential PET-OMat, first guess at the structure, which DFT may not use (16 atoms): 12 s on 4 vCPUs (AMD EPYC).", "The learned potential PET-OMat, screening and relaxations of candidate slabs, 4 runs (at most 128 atoms): from 73 s (1 face) to 10 min (13 faces) on 16 vCPUs, summing to 23 min.", "r²SCAN single point, 12 runs: from 9 s (16 atoms, 32 k-points) to 12 min (96 atoms, 8 k-points, cell with vacuum) on 4 vCPUs, summing to 31 min.", "r²SCAN single point, 2 runs (cell with vacuum): 8 s (64 atoms, 66 k-points) and 13 s (96 atoms, 33 k-points) on one H100 GPU.", "r²SCAN single point, 14 runs: from 11 s (16 atoms, 605 k-points) to 4.4 min (80 atoms, 44 k-points, cell with vacuum) on 16 vCPUs (AMD EPYC), summing to 20 min.", "r²SCAN relaxation in a fixed cell, 6 runs (cell with vacuum): from 29 s (32 atoms, 8 k-points, 6 steps) to 6.8 min (192 atoms, 6 k-points, 7 steps) on 16 vCPUs (AMD EPYC), summing to 16 min.", "r²SCAN single point with band energies, 3 runs (cell with vacuum): from 2.2 min (64 atoms, 24 k-points, bands at 18 k-points) to 8.2 min (192 atoms, 6 k-points, bands at 10 k-points) on 16 vCPUs (AMD EPYC), summing to 17 min.", "r²SCAN single point with band energies, 2 runs (16 atoms, bands at 1 k-point): 7 s (32 k-points) and 12 s (50 k-points) on 4 vCPUs.", "HSE06 single point with band energies (16 atoms, 50 k-points, bands at 2 k-points): 24 s on 16 vCPUs (AMD EPYC).", "HSE06 single point, 3 runs (cell with vacuum): from 88 s (32 atoms, 8 k-points) to 7.3 min (96 atoms, 4 k-points) on 16 vCPUs (AMD EPYC), summing to 15 min.", "Together these used 26 vCPU-hours and 21 s of an H100.", "These runs were for 7 cuts of its faces together."]}}